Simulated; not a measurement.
{"formula": "DySBr", "space_group": "Pmmn", "property": "surface energy and band edges", "of": {"face": "(0 0 1)", "termination": "Br, with Dy at 1.94 Å beneath it as cut"}, "method": {"name": "r²SCAN+rVV10 on a slab, with HSE06 for the band edges that are marked so", "program": "our DFT code", "known_error": "In our tests on ten faces, ionisation energies were on average 0.4 eV off in HSE06 and 0.8 in r²SCAN, and up to 1.1 and 1.7 too low (MgO), and seven faces' affinities 0.3 and 0.4 eV off on average, and up to 0.9 and 1.2; the surface energy is untested."}, "notes": ["Layers, chains or molecules can stay where the learned potential left them, with forces under the limit, so the outer atoms' moves are unsure.", "The cut breaks no bond between nearest neighbours.", "The band edges leave out the 4f levels of Dy, which may really lie in the gap and set the ionisation energy or the affinity.", "The slab is bare and stoichiometric. A learned potential (PET-OMat) chose its cut and starting positions, from which r²SCAN+rVV10 relaxed it, with its middle held. A reconstruction may have been missed.", "The remaining notes are on the crystal's structure and ground state.", "Dy is calculated as trivalent, with its 4f electrons held in the core, so their moment and levels are left out. Its PAW file is pslibrary's, regenerated with an added f projector that was set by agreement with VASP.", "The gap in r²SCAN+rVV10 is usually too narrow, but the 4f levels that are left out, above all Pr's and Tb's, can really lie inside a wide gap, and make the real one narrower still."], "structure": {"origin_choice": 2, "cell": {"a": 4.049, "b": 5.351, "c": 7.995}, "sites": [["Dy", "2a", 0.25, 0.25, 0.1414], ["S", "2b", 0.25, 0.75, 0.0886], ["Br", "2b", 0.25, 0.75, 0.6163]], "relaxed_in": "r²SCAN+rVV10", "starting_structure": "a calculated one from the Materials Project", "slab": {"atoms": 18, "thickness_A": 24.0, "surface_cell": {"a": 4.05, "b": 5.35, "gamma": 90.0}}}, "values": {"surface_energy_J_per_m2": 0.11, "cleavage_energy_meV_per_A2": 14.1, "ionisation_energy_eV": 7.14, "electron_affinity_eV": 4.0, "ionisation_energy_hse06_eV": 7.52, "electron_affinity_hse06_eV": 3.77, "gap_at_face_eV": 3.14, "tensile_surface_stress_averaged_over_directions_N_per_m": 0.2, "outer_atoms_move_out_from_slab_middle_A": {"Br": 0.02}}, "ground_state": {"method": "r²SCAN+rVV10", "program": "our DFT code", "energy_above_hull_meV_per_atom": 0, "magnetic_order_without_4f_moments": "none"}, "run_times": {"this_property": ["The learned potential PET-OMat, first guess at the structure, which DFT may not use (6 atoms): 9 s on 4 vCPUs (Intel Xeon).", "The learned potential PET-OMat, screening and relaxations of candidate slabs, 2 runs (at most 128 atoms): 76 s (1 face) and 2.7 min (13 faces) on 16 vCPUs (AMD EPYC).", "Our DFT code, r²SCAN+rVV10 relaxation in a fixed cell (12 atoms, 12 k-points, cell with vacuum, 4 steps): 18 s on 4 vCPUs (AMD EPYC).", "Our DFT code, r²SCAN+rVV10 relaxation in a fixed cell, 5 runs (cell with vacuum): from 11 s (18 atoms, 12 k-points, 4 steps) to 43 s (48 atoms, 4 k-points, 6 steps) on 16 vCPUs (AMD EPYC), summing to 2.4 min.", "Our DFT code, r²SCAN+rVV10 single point, 7 runs: from 8 s (6 atoms, 80 k-points) to 32 s (30 atoms, 3 k-points, cell with vacuum) on 4 vCPUs (AMD EPYC), summing to 2.1 min.", "Our DFT code, r²SCAN+rVV10 single point, 4 runs (10 k-points, cell with vacuum): from 19 s (30 atoms) to 31 s (48 atoms) on 16 vCPUs (AMD EPYC), summing to 1.7 min.", "Our DFT code, r²SCAN+rVV10 single point with band energies, 3 runs (cell with vacuum): from 14 s (18 atoms, 20 k-points, bands at 33 k-points) to 81 s (48 atoms, 10 k-points, bands at 21 k-points) on 16 vCPUs (AMD EPYC), summing to 2.5 min.", "Our DFT code, r²SCAN+rVV10 single point with band energies, 2 runs (6 atoms, bands at 1 k-point): 6 s (54 k-points) and 7 s (32 k-points) on 4 vCPUs (AMD EPYC).", "Our DFT code, HSE06 single point with band energies (6 atoms, 32 k-points, bands at 2 k-points): 20 s on 16 vCPUs (AMD EPYC).", "Our DFT code, HSE06 single point, 3 runs (cell with vacuum): from 63 s (12 atoms, 9 k-points) to 7.8 min (30 atoms, 3 k-points) on 16 vCPUs (AMD EPYC), summing to 16 min.", "Together these used 7.4 vCPU-hours.", "These runs were for 3 cuts of its faces together."]}}